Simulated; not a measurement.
{"formula": "Ni2FeNbO6", "space_group": "R3", "property": "lattice thermal conductivity", "of": {"temperature_K": 300}, "method": {"name": "the phonons' Boltzmann equation with three-phonon, four-phonon and isotope scattering but none by spins, and wave-like tunnelling between branches, on forces from r²SCAN+U", "program": "The DFT code, phono3py 4.13 and FourPhonon 1.3, with our own scripts for the force constants", "known_error": "In our test of r²SCAN near 300 K on 44 crystals that are bonded in three dimensions, it lay typically 13% above single crystals' measured values and 50% above polycrystals', and one in ten was off by a factor of 2. None of those was a metal or a magnet, or held hydrogen."}, "notes": ["The crystal is taken as perfectly ordered, and any mixing of its elements on one kind of site, as in a solid solution, would usually lower the conductivity, and greatly if their masses differ widely.", "The conductivity is a mean over directions, for the perfect lattice as it is at 0 K, whether or not that survives to this temperature.", "The force constants were fitted to the forces in 70 randomly displaced supercells, with Born charges found by perturbation theory with PBEsol+U, on the crystal as relaxed in that, with a U of 3.5 eV on Fe and 6.2 eV on Ni.", "The forces are those of the antiferromagnetic state that was calculated, at 0 K. Heat that the spins carry is left out, and so is their scattering of phonons. That scattering would lower the lattice's part, above all where the spins are disordered. In our test at 300 K, MnF₂, MnO and MnTe, and NiO and Fe₂O₃ with a U, came out at 0.7 to 1.4 times their measured conductivities, but Cr₂O₃ at 3.4 times.", "The strongest bonds set the cubic forces' share, which says little of a loosely held atom.", "The carriers' medians are weighted by the heat that each mode carries, and that of the free path needn't be the product of the other two. These medians follow whichever modes still carry the heat, so more scattering can raise them.", "Branches are counted from the lowest at each wavevector.", "The phonons' mesh has 1,089 wavevectors, and a listed mode's share of the heat is that of all its equivalent wavevectors together. The modes nearest Γ also stand for the longer waves that the mesh misses, so their shares, and those of the lowest frequencies, depend on the mesh.", "Tunnelling between branches is in the conductivity, and is left out of the shares of the heat and of the medians.", "An element's sites are numbered in the order in which the structure lists them.", "The heat capacity and the diffusivity too are the vibrations' alone.", "Wavevectors q are in the reciprocal axes of the conventional cell.", "The remaining notes are on the crystal's structure and ground state.", "In our tests on oxides, the gap in r²SCAN with a U missed measured ones by 0.5 eV on average, and was about as often too wide as too narrow.", "r²SCAN+U can choose the wrong magnetic order, or give one to a crystal that really has none."], "structure": {"cell": {"a": 5.095, "c": 13.968}, "sites": [["Ni", "3a", 0, 0, 0], ["Ni", "3a", 0, 0, 0.4974], ["Fe", "3a", 0, 0, 0.7064], ["Nb", "3a", 0, 0, 0.2034], ["O", "9b", 0.0309, 0.3474, 0.2659], ["O", "9b", 0.0356, 0.6787, 0.7671]], "relaxed_in": "r²SCAN+U (U = 2.4 eV on Ni and 2.5 eV on Fe)", "starting_structure": "a calculated one from the Alexandria database"}, "values": {"conductivity_W_per_m_K": 8.5, "conductivity_by_axis_W_per_m_K": {"a": 8.6, "b": 8.6, "c": 8.5}, "isotopically_pure_conductivity_W_per_m_K": 8.6, "conductivity_in_100_nm_grains_W_per_m_K": 5.3, "conductivity_by_axis_within_one_100_nm_grain_W_per_m_K": {"a": 5.4, "b": 5.4, "c": 5.2}, "frequency_below_which_heat_is_carried_in_100_nm_grains_cm-1": {"50%": 100, "90%": 213}, "percent_of_heat_by_the_lowest_three_branches_in_100_nm_grains": 76, "lattice_thermal_diffusivity_mm2_per_s": 2.8, "isochoric_heat_capacity_MJ_per_m3_K": 3.06, "heat_carriers": {"median_free_path_nm": 44, "median_speed_km_per_s": 3.6, "median_lifetime_ps": 10, "percent_of_heat_capacity_that_carries_half_the_heat": 0.57}, "frequency_below_which_heat_is_carried_cm-1": {"50%": 74, "90%": 191}, "percent_of_heat_by_frequency_cm-1": {"0 to 50": 20, "50 to 75": 33, "75 to 100": 14, "100 to 125": 13, "125 to 150": 6, "150 to 175": 3, "175 to 200": 3, "200 to 225": 4, "over 225": 5}, "percent_of_heat_by_branch": {"1": 22, "2": 31, "3": 32, "4": 2, "5": 1, "6": 2, "7 to 30": 10}, "modes_that_carry_the_most_heat": [{"branch": 3, "at": "q = (1/11, 0, 0)", "equivalent_wavevectors": 6, "frequency_cm-1": 51, "speed_km_per_s": 7.2, "lifetime_ps": 41, "percent_of_heat": 9.3}, {"branch": 3, "at": "q = (0, 0, 1/3)", "equivalent_wavevectors": 2, "frequency_cm-1": 56, "speed_km_per_s": 6.9, "lifetime_ps": 54, "percent_of_heat": 5.0}, {"branch": 2, "at": "q = (1/11, 0, 1/3)", "equivalent_wavevectors": 6, "frequency_cm-1": 39, "speed_km_per_s": 3.6, "lifetime_ps": 63, "percent_of_heat": 3.6}, {"branch": 2, "at": "q = (0, 1/11, 1/3)", "equivalent_wavevectors": 6, "frequency_cm-1": 40, "speed_km_per_s": 3.7, "lifetime_ps": 54, "percent_of_heat": 3.2}, {"branch": 2, "at": "q = (1/11, 0, 0)", "equivalent_wavevectors": 6, "frequency_cm-1": 26, "speed_km_per_s": 3.8, "lifetime_ps": 50, "percent_of_heat": 3.0}, {"branch": 1, "at": "q = (1/11, 0, 0)", "equivalent_wavevectors": 6, "frequency_cm-1": 26, "speed_km_per_s": 3.8, "lifetime_ps": 48, "percent_of_heat": 3.0}, {"branch": 3, "at": "q = (1/11, 0, 1/3)", "equivalent_wavevectors": 6, "frequency_cm-1": 75, "speed_km_per_s": 6.9, "lifetime_ps": 12, "percent_of_heat": 2.5}, {"branch": 1, "at": "q = (0, 1/11, 1/3)", "equivalent_wavevectors": 6, "frequency_cm-1": 39, "speed_km_per_s": 3.6, "lifetime_ps": 39, "percent_of_heat": 2.3}], "heat_capacity_weighted_anharmonic_linewidth_percent_of_frequency": 2.0, "cubic_forces_at_classical_thermal_displacements_percent_of_harmonic": 16, "four_phonon_percent_of_heat_carrying_phonons_scattering": 4, "tunnelling_percent_of_conductivity": 4}, "ground_state": {"method": "r²SCAN+U", "program": "dft", "energy_above_hull_meV_per_atom": 39, "magnetic_order": "antiferromagnetic"}, "notes_on_the_results": {"notes": ["The conductivity would be 4% higher without four-phonon scattering, and unchanged in the relaxation-time approximation.", "Our own correction for the longest sound waves, which phono3py's mesh samples poorly, gives 15% of the conductivity.", "The grains' walls are taken to scatter every phonon. The conductivity in grains includes 0.38 W/(m K) of tunnelling, which was calculated again with the walls' scattering added to the modes' widths. The values by axis within one grain include tunnelling.", "Tunnelling isn't calculated again for the mean values without four-phonon scattering and with one isotope of each element, but is held at 0.38 W/(m K).", "By the fitted force constants, the lowest optical mode at Γ is 172 cm⁻¹, moving the atoms mostly along c, with 68% of its kinetic energy on Ni (58% on Ni2 and 10% on Ni1) and 26% on Nb; and the lowest mode of the waves that double the cell, at q = (0, 1/2, 1), is 115 cm⁻¹, with 39% of its kinetic energy on Nb, 27% on Ni (14% on Ni2 and 13% on Ni1), 18% on Fe and 15% on O. A mode can be low because its atoms are heavy, so these shares needn't show which atom is held most loosely.", "A separate calculation of its harmonic spectrum, by frozen waves, found no imaginary mode at its own wavevectors."]}, "run_times": {"this_property": ["Drawing of randomly displaced supercells: 2 s on 4 vCPUs (AMD EPYC).", "r²SCAN+U single point, 74 runs (spin-polarised): from 14 s (60 atoms, 6 k-points) to 63 s (100 atoms, 2×2×2 k-mesh) on 16 vCPUs, summing to 40 min.", "PBEsol+U single point (20 atoms, 49 k-points, spin-polarised): 14 s on 4 vCPUs (AMD EPYC).", "PBEsol+U single point (20 atoms, 242 k-points, spin-polarised): 12 s on 16 vCPUs (AMD EPYC).", "PBEsol+U relaxation (20 atoms, 49 k-points, spin-polarised, 5 steps): 8 s on 16 vCPUs (AMD EPYC).", "PBEsol+U single point with band energies, 2 runs (20 atoms, 242 k-points, spin-polarised): 21 s (bands at 38 k-points) and 25 s (bands at 47 k-points) on 16 vCPUs.", "PBEsol+U DFPT permittivity and Born charges with their ground state (20 atoms, 81 k-points, further k-points of its own for the field's response, spin-polarised): 32 s on 16 vCPUs (AMD EPYC).", "phono3py and FourPhonon, phonon Boltzmann transport with three-phonon scattering and randomly sampled four-phonon processes, after a fit of force constants to given forces (10 atoms, 1,089 three-phonon q-points): 4.2 min on 16 vCPUs (AMD EPYC).", "Together these used 12 vCPU-hours."]}}